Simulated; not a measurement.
{"film": "amorphous In–Ga–Zn oxide (In:Ga:Zn = 3:1:1)", "defect": "one added H", "method": "Plane-wave PAW DFT in VASP 6.6.1, with the potentials In_d, Ga_d_GW, Zn, O and H, at 450 eV, in a periodic amorphous cell of about 72 metal atoms, made self-consistent at the one k-point (¼, ¼, ¼). Each run begins with a rough one in PBEsol, which in a charged cell gives a BRMIX warning, as it starts from neutral atoms. Every run is a single point at a structure that r²SCAN relaxed in our DFT code, in a cell that a learned potential had quenched. A defect's structure is a minimum from a search about one site. It needn't be the lowest there, nor its charge the stable one. The cell has one defect for about 100 O, and a uniform background cancels any charge. Its O are matched to the perfect film's by the least movement, which also names any vacant site, and a distance from the defect is from the nearest of that site and its H. r²SCAN and LAK are meta-GGAs, and HSE06 is a screened hybrid. A shift is a core electron's binding energy, as XPS sees it, less its element's mean in the perfect cell. An initial-state shift has no hole, and is that of the depth of r²SCAN's 1s level, for the metals too. A shift with the hole comes from the cost in total energy of taking an electron from one atom's O 1s, In 3d, Ga 2p or Zn 2p shell and out of the cell, while the valence electrons relax, without spin, and the atoms and the other core electrons are held. That cost less the 1s level's depth is set against its mean over eight O, or two atoms of that metal, drawn at random from the perfect cell, and the difference is added to the initial-state shift. A defect's cell is aligned with the perfect one on the levels of the half of the atoms that lie furthest from the defect. The atoms described are any hydroxyl's O, the nearest metal to any H on metal and, where electrons are trapped, the nearby metal or pair of metals whose spheres gain most s electrons in r²SCAN. Beside an H, those must also match the metals that hold the electrons in our DFT code. If that leaves no O or no metal, the most changed one is added, which is that within 4 Å whose 1s level the defect moves most, up or down. In, Ga and Zn count as bonded to O within 2.65, 2.35 and 2.5 Å, and to H within 2.45, 2.2 and 2.25, and H to O within 1.3.", "film's_making": "The film is modelled by 8 cubic, periodic and stoichiometric cells of 168 atoms, with no surface and no hydrogen of their own. A learned potential cooled each from a melt, at 10 K/ps from 1,900 to 700 K, at no pressure. r²SCAN relaxed the cells to zero pressure, though a cube keeps a shear stress of about 1 GPa, and aged them: it put a vacancy (neutral, and +2) or a proton at each O, or a hydride beside each metal atom, relaxed, undid that and relaxed again, and kept any form that was over 0.04 eV lower with no O–O or metal–metal bond. A wider search can still find lower ones. A sputtered or ALD film isn't made so, and its structure may differ.", "known_errors": "An initial-state shift can have the wrong sign beside a defect: in our first 450 or so defects, r²SCAN's hole added 0.4 to 1.0 eV at a hydroxyl, and took 0.3 to 1.0 eV from a metal with trapped electrons, 0.2 ± 0.1 from a hydride's metal and 0.1 ± 0.2 from an O beside a vacancy. Beside a charged defect that was alone, with no free carriers, the shifts would be roughly 0.2 eV higher for each positive charge and lower for each negative one, which can be 100% of them, and that isn't added. The few drawn atoms leave the zero of the shifts with a hole unsure by about 0.04 eV, or 8% of a shift of 0.5 eV. In five defects' cells, a cutoff of 600 eV or four k-points moved r²SCAN's shifts by at most 0.01 eV, or 2% of their mean size. Between gases, such shifts were within about 5% of those of PySCF with all electrons, though each metal had only two or three gases. No larger cell was tried, and no second code has repeated a film.", "lab_check": "Against hydroxyls' measured O 1s shifts in eight crystalline hydroxides and oxyhydroxides, r²SCAN's were 14% (0.16 eV) off on average, mostly too small, which passes our bar of 25%. LAK's and HSE06's were 12% off. In amorphous InGaZnO₄, ZnGa₂O₄ and ZnAl₂O₄, seven separations of O 1s from a metal's line, less the same in that metal's own oxide, were 92% (0.23 eV) off in r²SCAN, which misses that bar, though the sources themselves scatter by 0.1 to 0.3 eV. The shifts of metal–metal bonds in GaSe and InSe had the right sign and were 33% too small, but are too few for a test. No shift at a vacancy or a hydride was checked.", "series": "XPS shifts: added H atoms in amorphous In–Ga–Zn oxide (In:Ga:Zn = 3:1:1)", "cell": {"name": "cell 5, site 99", "atoms_with_no_defect": "In42 Ga14 Zn14 O98", "side_Å": 13.07, "film's_density_g/cm³": 6.27}, "charge": "+1", "hydrogen_is": "a hydroxyl", "atoms_within_4_Å_of_the_defect_or_described_below,_by_their_numbers_in_this_cell,_xyz_in_Å": "H 168: 0.00 0.00 0.00; O 99: -0.10 -0.63 0.78; O 164: 0.56 1.06 -1.11; O 113: -1.90 0.13 -0.99; In 16: 1.99 -0.98 1.43; Ga 53: -1.15 1.91 -1.51; O 167: 1.94 -1.80 -0.51; In 34: -0.77 0.49 2.54; In 14: 1.46 -0.55 -2.29; In 40: -0.18 -2.79 -0.27; Ga 44: -2.77 -0.82 0.32; In 6: 2.25 2.03 -0.28; O 148: -0.18 -2.05 -2.28; O 144: 2.92 0.87 1.28; O 89: -2.70 -0.11 1.98; O 121: 0.73 -0.80 3.21; O 79: -1.69 3.00 -0.08; In 26: -1.71 -0.71 -2.92; O 112: -2.25 -2.61 0.25; O 77: -0.30 2.55 2.60; O 163: 3.18 0.83 -1.93; O 82: 0.00 0.09 -3.93", "atoms": [{"line": "O 1s of atom 99", "is": "a hydroxyl's O", "neighbours_(and_how_many_O_each_metal_has)": "In at 2.20 Å (5 O), In at 2.22 Å (5 O), In at 2.40 Å (6 O); H at 1.003 Å", "from_the_defect_Å": 1.0, "in_the_perfect_film": "Zn at 2.10 Å (4 O), In at 2.10 Å (5 O), In at 2.18 Å (5 O), In at 2.24 Å (6 O)", "moved_from_there_Å": 0.89, "initial-state_shift_in_r²SCAN_eV": 0.57, "of_which_the_change_from_the_perfect_film_eV": 0.81, "shift_with_the_hole_eV": {"r²SCAN": 1.0, "LAK": 1.11, "HSE06": 1.02}}, {"line": "In 3d of atom 16", "is": "the most changed metal within 4 Å", "neighbours": "O at 2.07, 2.07, 2.11, 2.19 and 2.22 Å; nearest metal Zn at 3.06 Å", "from_the_defect_Å": 2.64, "in_the_perfect_film": "O at 2.06, 2.08, 2.10, 2.14 and 2.26 Å; nearest metal Zn at 3.02 Å", "moved_from_there_Å": 0.18, "initial-state_shift_in_r²SCAN_eV": 0.09, "of_which_the_change_from_the_perfect_film_eV": 0.35, "shift_with_the_hole_eV": {"r²SCAN": 0.11, "LAK": 0.11, "HSE06": 0.13}}], "other_atoms_within_4_Å": {"columns": "the atom (and its neighbours), its distance from the defect in Å, its initial-state shift in r²SCAN, and the change in that from the perfect film, in eV", "rows": ["O 164 (In2Ga) 1.63 0.01 0.30", "O 113 (InGa2) 2.15 -0.30 0.00", "Ga 53 (5 O) 2.69 0.22 0.06", "O 167 (In3Zn) 2.70 0.29 0.13", "In 34 (5 O) 2.70 0.35 0.13", "In 14 (6 O) 2.77 0.52 0.14", "In 40 (6 O) 2.81 0.17 0.28", "Ga 44 (4 O) 2.91 -0.24 0.06", "In 6 (5 O) 3.04 0.13 0.20", "O 148 (In4) 3.08 0.37 0.08", "O 144 (In2Zn) 3.30 0.12 0.07", "O 89 (In2Ga) 3.35 -0.09 0.03", "O 121 (In3Zn, was In3) 3.39 0.06 0.63", "O 79 (InGa2) 3.44 -0.06 0.04", "In 26 (5 O) 3.46 0.06 0.00", "O 112 (In2Ga) 3.46 0.11 0.15", "O 77 (In4) 3.66 0.40 0.11", "O 163 (In2Ga2) 3.81 0.80 0.10", "O 82 (In3Zn) 3.93 0.08 0.00"]}, "initial-state_shifts_in_r²SCAN_of_the_cell's_97_O_other_than_a_hydroxyl's": {"mean_change_from_the_perfect_film_of_the_12_within_4_Å_eV": 0.14, "greatest_eV": {"here": 0.8, "at_the_same_sites_in_the_perfect_film": 0.72}, "number_over_+0.8_eV": {"here": 0, "at_the_same_sites_in_the_perfect_film": 0}}, "rough_addition_to_the_shifts_beside_the_defect_if_it_were_alone,_with_no_background_or_free_carriers,_as_a_point_charge_in_the_film's_calculated_static_permittivity_eV": 0.18, "mean_seconds_for_one_hole_on_16_vCPUs,_with_the_last_two_starting_from_r²SCAN's_orbitals": {"the start in PBEsol": 228, "r²SCAN": 346, "LAK": 428, "HSE06": 2160}, "run_times": ["r²SCAN ground state, with core levels and field gradients, in VASP, 2 runs (168 to 169 atoms): 699 to 1,169 s each on 16 vCPUs (AMD EPYC).", "single points with a core hole in r²SCAN, then LAK, then HSE06, in VASP, 2 runs (169 atoms): 2,972 to 3,356 s each on 16 vCPUs (AMD EPYC).", "LAK ground state, with core levels and field gradients, in VASP (169 atoms): 540 s on 16 vCPUs (AMD EPYC).", "HSE06 ground state, with core levels and field gradients, in VASP (169 atoms): 3,935 s on 16 vCPUs (Intel Xeon)."]}